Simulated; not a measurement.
{"formula": "SrSc2Pd3", "space_group": "P4/mmm", "property": "relaxed structure and formation energy", "method": {"name": "r²SCAN", "program": "dft", "known_error": "On alloys and other crystals with few anions or none in our tests, it missed measured formation enthalpies by 0.05 eV per atom and volumes by 1.5% on average. Its competing phases and elements may have used any of our builds. Put on one zero, their energies agreed within 0.13 meV per atom in nine of ten, but about one magnetic run in fifty ended in another state."}, "notes": ["A learned potential took the relaxation's first steps, and DFT finished it. No distortion of lower symmetry was looked for, except any that an order of spins or orbitals brings, so the crystal may be unstable against one.", "The hull is built from a list of measured and predicted phases of these elements, in the same method. Most of those were relaxed by a learned potential and then loosely by DFT, which in a few left the potential's cell as it was.", "In our tests the cohesive energies of 22 transition metals missed by 0.4 eV per atom on average, and a compound carries its elements' errors in proportion.", "The states at the Fermi level are averaged over about 0.1 eV.", "A label such as Pd1 counts that element's sites, in the structure's order.", "Our list of phases has no other structure of this formula, so none was compared."], "values": {"formation_energy_eV_per_atom": -0.787, "energy_above_hull_meV_per_atom": 22, "cohesive_energy_eV_per_atom": 4.48, "band_gap_eV": 0.0, "states_at_fermi_level_per_eV_per_atom": 0.6, "unenhanced_sommerfeld_coefficient_mJ_per_K2_per_mol_of_atoms": 1.42, "density_g_per_cm3": 6.81, "volume_Å3_per_atom": 20.19, "magnetic_order": "none", "dimensions_of_bonding": 3, "is_polar": false, "nearest_neighbours_Å": {"Sc–Pd": 2.77, "Sr–Pd": 3.3}, "neighbours": {"Sr": "8 Pd at 3.30 Å, 4 Sr at 3.38 Å and 2 Sc at 3.66 Å", "Sc": "8 Pd (4 at 2.77 and 4 at 2.90 Å), 5 Sc (1 at 3.26 and 4 at 3.38 Å) and 1 Sr at 3.66 Å", "Pd1": "8 Sc at 2.90 Å and 6 Pd (2 at 3.02 and 4 at 3.38 Å)", "Pd2": "4 Sc at 2.77 Å, 5 Pd (1 at 3.02 and 4 at 3.38 Å) and 4 Sr at 3.30 Å"}, "lowest_mixture_of_other_formulas": [{"formula": "Sc3Pd4", "space_group": "R-3", "share_of_atoms": 0.389, "formation_energy_eV_per_atom": -0.918, "structure_is_by_analogy": true}, {"formula": "ScPd", "space_group": "Pm-3m", "share_of_atoms": 0.333, "formation_energy_eV_per_atom": -0.908, "structure_is_from": "the Materials Project"}, {"formula": "Sr3Pd2", "space_group": "R-3", "share_of_atoms": 0.278, "formation_energy_eV_per_atom": -0.538, "structure_is_by_analogy": true}], "energy_above_that_mixture_meV_per_atom": 22}, "structure": {"cell": {"a": 3.382, "c": 10.594}, "sites": [["Sr", "1a", 0, 0, 0], ["Sc", "2g", 0, 0, 0.346], ["Pd", "1d", 0.5, 0.5, 0.5], ["Pd", "2h", 0.5, 0.5, 0.2149]], "relaxed_in": "r²SCAN", "before_relaxation": {"source": "a calculated one from the Alexandria database", "space_group": "P4/mmm", "cell": {"a": 3.385, "c": 10.72}, "sites": [["Sr", "1a", 0, 0, 0], ["Sc", "2g", 0, 0, 0.3438], ["Pd", "1d", 0.5, 0.5, 0.5], ["Pd", "2h", 0.5, 0.5, 0.2126]]}}, "notes_on_the_results": {"notes": ["The formation energy is relative to fcc Sr (ferromagnetic in r²SCAN, unlike the real metal; the moments lower that metal by about 8 meV per Sr atom), hcp Sc (ferromagnetic in r²SCAN, unlike the real metal; the moments lower that metal by about 40 meV per Sc atom) and fcc Pd (ferromagnetic in r²SCAN, unlike the real metal; the moments lower that metal by about 10 meV per Pd atom).", "No lower state came from starting with parallel or opposed spins."]}, "run_times": {"relaxation_and_ground_state": ["The learned potential PET-MAD, first guess at the structure, which DFT may not use (6 atoms): 15 s on 4 vCPUs (AMD EPYC).", "r²SCAN single point, 11 runs: from 6 s (6 atoms, 256 k-points, light settings) to 32 s (12 atoms, 128 k-points, spin-polarised, light settings) on 4 vCPUs (AMD EPYC), summing to 2.9 min.", "r²SCAN relaxation (6 atoms, 324 k-points, 5 steps): 15 s on 4 vCPUs (AMD EPYC).", "r²SCAN relaxation (6 atoms, 726 k-points, 4 steps): 10 s on 16 vCPUs (AMD EPYC).", "r²SCAN single point with band energies (6 atoms, 384 k-points, bands at 196 k-points): 13 s on 4 vCPUs (AMD EPYC).", "Together these used 17 vCPU-minutes."]}}